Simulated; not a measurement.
{"formula": "KNOF2", "space_group": "Pnma", "property": "spin–orbit splittings at the band edges", "method": {"name": "r²SCAN with spin–orbit coupling", "program": "dft", "known_error": "In our tests on 11 semiconductors with no atom heavier than tellurium, r²SCAN's split-off energies were typically 5% under the measured ones (in Carrier and Wei, arXiv:cond-mat/0403409), while its gaps are usually too narrow, and its spin splittings have had only one test against measurement (Sakano et al., arXiv:1205.3005)."}, "notes": ["The bands, and so the gap, were made self-consistent with spin–orbit coupling, with no atom moved.", "The crystal has an inversion, which with time reversal keeps every level twofold, so no band's spins are split.", "Coordinates of k are in the reciprocal axes of the conventional cell.", "The remaining notes are on the crystal's structure and ground state.", "The gap in r²SCAN is typically 20 to 30% too narrow, by our tests."], "caution": "The crystal's structure or ground state is in some doubt; see the notes after the results.", "structure": {"cell": {"a": 6.838, "b": 6.279, "c": 7.309}, "sites": [["K", "4c", 0.1152, 0.25, 0.1172], ["N", "4c", 0.0191, 0.25, 0.7117], ["O", "4c", 0.0485, 0.25, 0.5628], ["F", "8d", 0.1739, 0.0186, 0.8156]], "relaxed_in": "r²SCAN", "starting_structure": "a calculated one from the Materials Project"}, "values": {"r²SCAN_gap_without_the_coupling_eV": 3.77, "r²SCAN_gap_with_the_coupling_eV": 3.76, "valence_top_at": "near k = (0, 0.42, 0)", "conduction_bottom_at": "Γ", "valence_spin_splitting_meV": 0, "valence_spin_splitting_coefficient_α_eV_Å": 0, "conduction_spin_splitting_meV": 0, "conduction_spin_splitting_coefficient_α_eV_Å": 0}, "ground_state": {"method": "r²SCAN", "program": "dft", "energy_above_hull_meV_per_atom": 0, "magnetic_order": "none"}, "notes_on_the_results": {"notes": ["Without the coupling, neither edge is a threefold level that lies clear of the other bands, so no split-off energy is given.", "The remaining notes are on the crystal's structure and ground state.", "The crystal's relaxation moved far from the starting structure."]}, "run_times": {"this_property": ["r²SCAN+SOC single point with band energies (20 atoms, 36 k-points, with a search for the band edges over many further k-points): 12 s on 16 vCPUs (AMD EPYC)."]}}